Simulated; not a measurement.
{"material": "amorphous Ba₀.₆Ga₀.₄O₁.₂ on 4H-SiC", "family": "amorphous insulators on GaN and silicon carbide", "design": {"channel": "4H-SiC", "host": "Ba", "guest": "Ga", "share": 0.4, "nitrogen": 0}, "what": "one periodic stack of amorphous Ba₀.₆Ga₀.₄O₁.₂ and 4H-SiC(0001), with two interfaces", "formula": "Ba27Ga18C120H24O66Si120", "method": "Quenched from the melt with the learned potential PET-MAD, and partly relaxed in r²SCAN with the channel's inner planes held. The barriers use this stack's line-up, HSE06 edges for the channel, and dielectric-dependent PBE0 edges for the vibrating glass. The channel is two mirrored halves, whose backs are capped with hydrogen and face each other across a gap.", "check_against_measurements": {"summary": "Barriers for holes were compared with 18 photoemission values from three groups, mostly of simple oxides on GaN. A change of insulator within one group's values was 0.63 eV off, against 1.03 eV for predicting no change, but among the metal oxides alone it was hardly better than predicting no change. Barriers for electrons failed the same check (1.6 eV off, no better than no change), and oxynitrides, the interface's own dipole and the other properties are unchecked.", "properties": {"barrier for holes": {"bar": "missed, with an error in a change of 0.63 eV, where 0.5 was allowed and predicting no change gives 1.03", "least_change_taken_as_resolved": "0.65 eV"}}, "failed": {"barrier for electrons": "an error in a change of 1.63 eV, against a bar of 0.50 and 1.60 for predicting no change"}}, "known_limit": "Against 12 measured cases on GaN and SiC, ten of this method's conduction edges were within about 0.8 eV, as often high as low. MgO's was about 3 eV too low, and that of an oxide of Al and Ti 1.5 eV too high. So a change in the barrier for electrons between insulators was no better than predicting none.", "caveats": ["By our own rule, a cell is partly crystallised if its cations' strongest Bragg peak is over half a perfect crystal's. Glassy ones have 0.15 to 0.4 of it, and some lie between.", "The hybrid's gaps of these glasses can miss those of real films by about 2 eV either way. Silica's is 9.9 eV against a measured 8.9 (Afanas'ev and Stesmans, 2000), and MgO's barriers on GaN are 2.3 eV for holes and 0.1 for electrons, against a measured 1.2 and 2.8 (Supardan and colleagues, 2019)."], "quench_ps": 13.8, "partly_crystallised": false, "strongest_bragg_peak_of_the_cations": 0.167, "barriers_ev": {"electrons": -0.429, "holes": 2.169}, "r2scan_gap_at_one_k_point_ev": 0.537, "largest_force_left_ev_angstrom": 0.478, "structure_from_learned_potential": {"lattice_angstrom": [[9.228, 5.328, 0.0], [-9.228, 5.328, 0.0], [0.0, 0.0, 50.545]], "sites_fractional": [["Si", 0.9982, 0.5013, 0.5443], ["Si", 0.1656, 0.8383, 0.5419], ["Si", 0.0003, 0.0047, 0.542], ["Si", 0.1656, 0.334, 0.5417], ["Si", 0.334, 0.6689, 0.5348], ["Si", 0.334, 0.168, 0.5417], ["Si", 0.5046, 0.5034, 0.5427], ["Si", 0.6673, 0.8355, 0.5433], ["Si", 0.5008, 0.0049, 0.5426], ["Si", 0.6669, 0.337, 0.5421], ["Si", 0.8341, 0.6702, 0.5422], ["Si", 0.8332, 0.1691, 0.543], ["C", 0.1658, 0.6689, 0.5303], ["C", 0.3339, 0.0012, 0.5298], ["C", 0.1676, 0.1695, 0.5292], ["C", 0.3352, 0.5018, 0.5297], ["C", 0.5003, 0.8373, 0.5298], ["C", 0.5006, 0.3361, 0.5294], ["C", 0.6672, 0.669, 0.5299], ["C", 0.8327, 0.0028, 0.53], ["C", 0.6667, 0.1688, 0.5297], ["C", 0.8345, 0.5031, 0.5301], ["C", 0.0, 0.8364, 0.5292], ["C", 0.0001, 0.3361, 0.5304], ["Si", 0.1654, 0.6668, 0.4919], ["Si", 0.3335, 0.0007, 0.4924], ["Si", 0.1663, 0.1667, 0.4923], ["Si", 0.3338, 0.4995, 0.4917], ["Si", 0.501, 0.835, 0.4918], ["Si", 0.5005, 0.334, 0.4924], ["Si", 0.6672, 0.6669, 0.4927], ["Si", 0.8334, 0.0006, 0.4928], ["Si", 0.6667, 0.1672, 0.4926], ["Si", 0.8332, 0.5002, 0.4928], ["Si", 0.9997, 0.8341, 0.4923], ["Si", 0.9991, 0.3331, 0.4928], ["C", 0.1667, 0.5, 0.48], ["C", 0.3333, 0.8333, 0.48], ["C", 0.1667, 1.0, 0.48], ["C", 0.3333, 0.3333, 0.48], ["C", 0.5, 0.6667, 0.48], ["C", 0.5, 0.1667, 0.48], ["C", 0.6667, 0.5, 0.48], ["C", 0.8333, 0.8333, 0.48], ["C", 0.6667, 1.0, 0.48], ["C", 0.8333, 0.3333, 0.48], ["C", 0.0, 0.6667, 0.48], ["C", 0.0, 0.1667, 0.48], ["Si", 0.1667, 0.5, 0.4425], ["Si", 0.3333, 0.8333, 0.4425], ["Si", 0.1667, 1.0, 0.4425], ["Si", 0.3333, 0.3333, 0.4425], ["Si", 0.5, 0.6667, 0.4425], ["Si", 0.5, 0.1667, 0.4425], ["Si", 0.6667, 0.5, 0.4425], ["Si", 0.8333, 0.8333, 0.4425], ["Si", 0.6667, 1.0, 0.4425], ["Si", 0.8333, 0.3333, 0.4425], ["Si", 0.0, 0.6667, 0.4425], ["Si", 0.0, 0.1667, 0.4425], ["C", 0.1667, 0.6667, 0.4301], ["C", 0.3333, 0.0, 0.4301], ["C", 0.1667, 0.1667, 0.4301], ["C", 0.3333, 0.5, 0.4301], ["C", 0.5, 0.8333, 0.4301], ["C", 0.5, 0.3333, 0.4301], ["C", 0.6667, 0.6667, 0.4301], ["C", 0.8333, 0.0, 0.4301], ["C", 0.6667, 0.1667, 0.4301], ["C", 0.8333, 0.5, 0.4301], ["C", 0.0, 0.8333, 0.4301], ["C", 0.0, 0.3333, 0.4301], ["Si", 0.1667, 0.6667, 0.3927], ["Si", 0.3333, 0.0, 0.3927], ["Si", 0.1667, 0.1667, 0.3927], ["Si", 0.3333, 0.5, 0.3927], ["Si", 0.5, 0.8333, 0.3927], ["Si", 0.5, 0.3333, 0.3927], ["Si", 0.6667, 0.6667, 0.3927], ["Si", 0.8333, 0.0, 0.3927], ["Si", 0.6667, 0.1667, 0.3927], ["Si", 0.8333, 0.5, 0.3927], ["Si", 0.0, 0.8333, 0.3927], ["Si", 0.0, 0.3333, 0.3927], ["C", 1.0, 0.5, 0.3804], ["C", 0.1667, 0.8333, 0.3804], ["C", 0.0, 0.0, 0.3804], ["C", 0.1667, 0.3333, 0.3804], ["C", 0.3333, 0.6667, 0.3804], ["C", 0.3333, 0.1667, 0.3804], ["C", 0.5, 0.5, 0.3804], ["C", 0.6667, 0.8333, 0.3804], ["C", 0.5, 1.0, 0.3804], ["C", 0.6667, 0.3333, 0.3804], ["C", 0.8333, 0.6667, 0.3804], ["C", 0.8333, 0.1667, 0.3804], ["Si", 1.0, 0.5, 0.3429], ["Si", 0.1667, 0.8333, 0.3429], ["Si", 0.0, 0.0, 0.3429], ["Si", 0.1667, 0.3333, 0.3429], ["Si", 0.3333, 0.6667, 0.3429], ["Si", 0.3333, 0.1667, 0.3429], ["Si", 0.5, 0.5, 0.3429], ["Si", 0.6667, 0.8333, 0.3429], ["Si", 0.5, 1.0, 0.3429], ["Si", 0.6667, 0.3333, 0.3429], ["Si", 0.8333, 0.6667, 0.3429], ["Si", 0.8333, 0.1667, 0.3429], ["C", 0.1667, 0.6667, 0.3304], ["C", 0.3333, 0.0, 0.3304], ["C", 0.1667, 0.1667, 0.3304], ["C", 0.3333, 0.5, 0.3304], ["C", 0.5, 0.8333, 0.3304], ["C", 0.5, 0.3333, 0.3304], ["C", 0.6667, 0.6667, 0.3304], ["C", 0.8333, 0.0, 0.3304], ["C", 0.6667, 0.1667, 0.3304], ["C", 0.8333, 0.5, 0.3304], ["C", 0.0, 0.8333, 0.3304], ["C", 0.0, 0.3333, 0.3304], ["H", 0.1667, 0.6667, 0.3093], ["H", 0.3333, 0.0, 0.3093], ["H", 0.1667, 0.1667, 0.3093], ["H", 0.3333, 0.5, 0.3093], ["H", 0.5, 0.8333, 0.3093], ["H", 0.5, 0.3333, 0.3093], ["H", 0.6667, 0.6667, 0.3093], ["H", 0.8333, 0.0, 0.3093], ["H", 0.6667, 0.1667, 0.3093], ["H", 0.8333, 0.5, 0.3093], ["H", 0.0, 0.8333, 0.3093], ["H", 0.0, 0.3333, 0.3093], ["Si", 0.9933, 0.5002, 0.9992], ["Si", 0.1673, 0.8346, 0.9991], ["Si", 0.0048, 0.0078, 0.9998], ["Si", 0.1625, 0.3353, 0.9994], ["Si", 0.3301, 0.6662, 0.9979], ["Si", 0.3347, 0.1673, 0.9986], ["Si", 0.4988, 0.5, 0.9971], ["Si", 0.6681, 0.837, 0.998], ["Si", 0.5023, 0.9969, 0.9981], ["Si", 0.665, 0.3328, 0.9987], ["Si", 0.835, 0.6726, 0.9988], ["Si", 0.8327, 0.1674, 0.0115], ["C", 0.1637, 0.666, 0.0116], ["C", 0.3357, 0.0001, 0.0115], ["C", 0.1688, 0.171, 0.0123], ["C", 0.3322, 0.5005, 0.0111], ["C", 0.4996, 0.8319, 0.0116], ["C", 0.5001, 0.3344, 0.0115], ["C", 0.6664, 0.6687, 0.0109], ["C", 0.8351, 0.0007, 0.013], ["C", 0.6645, 0.1663, 0.0129], ["C", 0.8296, 0.5025, 0.0119], ["C", 0.0015, 0.8379, 0.012], ["C", 0.9987, 0.3369, 0.0138], ["Si", 0.1664, 0.6671, 0.0491], ["Si", 0.3335, 0.9994, 0.049], ["Si", 0.168, 0.1676, 0.0495], ["Si", 0.334, 0.5003, 0.0488], ["Si", 0.499, 0.832, 0.049], ["Si", 0.5, 0.3343, 0.049], ["Si", 0.6657, 0.6662, 0.0488], ["Si", 0.8335, 0.9981, 0.0508], ["Si", 0.6643, 0.1666, 0.0508], ["Si", 0.8324, 0.5013, 0.0492], ["Si", 0.0007, 0.834, 0.0494], ["Si", 0.0016, 0.3358, 0.0511], ["C", 0.1667, 0.5, 0.0622], ["C", 0.3333, 0.8333, 0.0622], ["C", 0.1667, 1.0, 0.0622], ["C", 0.3333, 0.3333, 0.0622], ["C", 0.5, 0.6667, 0.0622], ["C", 0.5, 0.1667, 0.0622], ["C", 0.6667, 0.5, 0.0622], ["C", 0.8333, 0.8333, 0.0622], ["C", 0.6667, 1.0, 0.0622], ["C", 0.8333, 0.3333, 0.0622], ["C", 0.0, 0.6667, 0.0622], ["C", 0.0, 0.1667, 0.0622], ["Si", 0.1667, 0.5, 0.0996], ["Si", 0.3333, 0.8333, 0.0996], ["Si", 0.1667, 1.0, 0.0996], ["Si", 0.3333, 0.3333, 0.0996], ["Si", 0.5, 0.6667, 0.0996], ["Si", 0.5, 0.1667, 0.0996], ["Si", 0.6667, 0.5, 0.0996], ["Si", 0.8333, 0.8333, 0.0996], ["Si", 0.6667, 1.0, 0.0996], ["Si", 0.8333, 0.3333, 0.0996], ["Si", 0.0, 0.6667, 0.0996], ["Si", 0.0, 0.1667, 0.0996], ["C", 0.1667, 0.6667, 0.1121], ["C", 0.3333, 0.0, 0.1121], ["C", 0.1667, 0.1667, 0.1121], ["C", 0.3333, 0.5, 0.1121], ["C", 0.5, 0.8333, 0.1121], ["C", 0.5, 0.3333, 0.1121], ["C", 0.6667, 0.6667, 0.1121], ["C", 0.8333, 0.0, 0.1121], ["C", 0.6667, 0.1667, 0.1121], ["C", 0.8333, 0.5, 0.1121], ["C", 0.0, 0.8333, 0.1121], ["C", 0.0, 0.3333, 0.1121], ["Si", 0.1667, 0.6667, 0.1495], ["Si", 0.3333, 0.0, 0.1495], ["Si", 0.1667, 0.1667, 0.1495], ["Si", 0.3333, 0.5, 0.1495], ["Si", 0.5, 0.8333, 0.1495], ["Si", 0.5, 0.3333, 0.1495], ["Si", 0.6667, 0.6667, 0.1495], ["Si", 0.8333, 0.0, 0.1495], ["Si", 0.6667, 0.1667, 0.1495], ["Si", 0.8333, 0.5, 0.1495], ["Si", 0.0, 0.8333, 0.1495], ["Si", 0.0, 0.3333, 0.1495], ["C", 1.0, 0.5, 0.1618], ["C", 0.1667, 0.8333, 0.1618], ["C", 0.0, 0.0, 0.1618], ["C", 0.1667, 0.3333, 0.1618], ["C", 0.3333, 0.6667, 0.1618], ["C", 0.3333, 0.1667, 0.1618], ["C", 0.5, 0.5, 0.1618], ["C", 0.6667, 0.8333, 0.1618], ["C", 0.5, 1.0, 0.1618], ["C", 0.6667, 0.3333, 0.1618], ["C", 0.8333, 0.6667, 0.1618], ["C", 0.8333, 0.1667, 0.1618], ["Si", 1.0, 0.5, 0.1993], ["Si", 0.1667, 0.8333, 0.1993], ["Si", 0.0, 0.0, 0.1993], ["Si", 0.1667, 0.3333, 0.1993], ["Si", 0.3333, 0.6667, 0.1993], ["Si", 0.3333, 0.1667, 0.1993], ["Si", 0.5, 0.5, 0.1993], ["Si", 0.6667, 0.8333, 0.1993], ["Si", 0.5, 1.0, 0.1993], ["Si", 0.6667, 0.3333, 0.1993], ["Si", 0.8333, 0.6667, 0.1993], ["Si", 0.8333, 0.1667, 0.1993], ["C", 0.1667, 0.6667, 0.2117], ["C", 0.3333, 0.0, 0.2117], ["C", 0.1667, 0.1667, 0.2117], ["C", 0.3333, 0.5, 0.2117], ["C", 0.5, 0.8333, 0.2117], ["C", 0.5, 0.3333, 0.2117], ["C", 0.6667, 0.6667, 0.2117], ["C", 0.8333, 0.0, 0.2117], ["C", 0.6667, 0.1667, 0.2117], ["C", 0.8333, 0.5, 0.2117], ["C", 0.0, 0.8333, 0.2117], ["C", 0.0, 0.3333, 0.2117], ["H", 0.1667, 0.6667, 0.2329], ["H", 0.3333, 0.0, 0.2329], ["H", 0.1667, 0.1667, 0.2329], ["H", 0.3333, 0.5, 0.2329], ["H", 0.5, 0.8333, 0.2329], ["H", 0.5, 0.3333, 0.2329], ["H", 0.6667, 0.6667, 0.2329], ["H", 0.8333, 0.0, 0.2329], ["H", 0.6667, 0.1667, 0.2329], ["H", 0.8333, 0.5, 0.2329], ["H", 0.0, 0.8333, 0.2329], ["H", 0.0, 0.3333, 0.2329], ["O", 0.4967, 0.4934, 0.5749], ["Ga", 0.3135, 0.7035, 0.8728], ["O", 0.8274, 0.1775, 0.5754], ["Ba", 0.3135, 0.8297, 0.6128], ["O", 0.367, 0.8155, 0.9023], ["Ba", 0.7723, 0.5171, 0.6176], ["O", 0.1208, 0.6461, 0.861], ["O", 0.3017, 0.3066, 0.6227], ["O", 0.2889, 0.5263, 0.8859], ["O", 0.4896, 0.4734, 0.845], ["O", 0.5376, 0.928, 0.6452], ["O", 0.6922, 0.2297, 0.6249], ["Ga", 0.5839, 0.5396, 0.6815], ["O", 0.3572, 0.1904, 0.8057], ["O", 0.3356, 0.1704, 0.5737], ["O", 0.4279, 0.0041, 0.7101], ["Ga", 0.6218, 0.1127, 0.7177], ["Ba", 0.1039, 0.1173, 0.6512], ["O", 0.719, 0.162, 0.6839], ["O", 0.8635, 0.0838, 0.6428], ["O", 0.5237, 0.0045, 0.9666], ["Ga", 0.3572, 0.4793, 0.6414], ["O", 0.7525, 0.1177, 0.7948], ["O", 0.7188, 0.0377, 0.7374], ["O", 0.6705, 0.4471, 0.7756], ["Ga", 0.8848, 0.6625, 0.7004], ["O", 0.1188, 0.6615, 0.8006], ["O", 0.5843, 0.6972, 0.6959], ["Ba", 0.2666, 0.374, 0.8181], ["O", 0.059, 0.8939, 0.9172], ["O", 0.1644, 0.9576, 0.7661], ["O", 0.0737, 0.6979, 0.7034], ["O", 0.6672, 0.3337, 0.5744], ["Ga", 0.1715, 0.0398, 0.799], ["Ba", 0.7994, 0.9547, 0.6946], ["Ga", 0.0001, 0.8478, 0.589], ["O", 0.1584, 0.8352, 0.9663], ["O", 0.3225, 0.6669, 0.9659], ["Ga", 0.3384, 0.3281, 0.5881], ["O", 0.2469, 0.5358, 0.7164], ["Ba", 0.05, 0.3873, 0.612], ["Ga", 0.008, 0.8609, 0.9515], ["O", 0.12, 0.8995, 0.8256], ["O", 0.69, 0.8604, 0.9668], ["O", 0.2356, 0.9501, 0.6569], ["Ga", 0.8628, 0.0451, 0.811], ["Ga", 0.0447, 0.6874, 0.8318], ["O", 0.9155, 0.3474, 0.9116], ["Ba", 0.5132, 0.6131, 0.7439], ["Ga", 0.7729, 0.4448, 0.746], ["Ba", 0.6347, 0.367, 0.8236], ["O", 0.9623, 0.8293, 0.624], ["O", 0.6661, 0.3128, 0.9671], ["Ga", 0.2537, 0.3683, 0.7068], ["Ga", 0.6563, 0.9581, 0.7718], ["O", 0.4238, 0.368, 0.6948], ["O", 0.4999, 0.4994, 0.9648], ["Ba", 0.0094, 0.2468, 0.7532], ["O", 0.9411, 0.4419, 0.7436], ["O", 0.2028, 0.2546, 0.8653], ["O", 0.8517, 0.6908, 0.9659], ["O", 0.1814, 0.3402, 0.5737], ["Ba", 0.4883, 0.1963, 0.6684], ["O", 0.1287, 0.3291, 0.9683], ["O", 0.651, 0.8333, 0.5742], ["O", 0.4668, 0.8206, 0.7693], ["O", 0.0393, 0.6183, 0.6437], ["O", 0.8417, 0.6823, 0.5745], ["Ba", 0.1852, 0.6785, 0.7512], ["O", 0.1567, 0.8404, 0.5741], ["Ba", 0.663, 0.7982, 0.6201], ["Ga", 0.6665, 0.1754, 0.5897], ["O", 0.2942, 0.3529, 0.7464], ["Ba", 0.4245, 0.2226, 0.7556], ["Ba", 0.1202, 0.6106, 0.9305], ["O", 0.4776, 0.4053, 0.9041], ["Ba", 0.0615, 0.9839, 0.8698], ["O", 0.0042, 0.0136, 0.9674], ["Ba", 0.8959, 0.7321, 0.7825], ["Ba", 0.1724, 0.9731, 0.7137], ["Ba", 0.3732, 0.0113, 0.932], ["Ba", 0.6965, 0.4813, 0.9334], ["O", 0.4316, 0.7586, 0.8436], ["O", 0.9729, 0.4777, 0.9679], ["O", 0.7477, 0.5178, 0.6789], ["Ba", 0.838, 0.2027, 0.9514], ["O", 0.0026, 0.0037, 0.5741], ["Ga", 0.051, 0.7896, 0.6536], ["O", 0.9445, 0.8321, 0.6797], ["O", 0.0062, 0.5123, 0.5757], ["O", 0.5077, 0.0131, 0.5752], ["Ga", 0.7049, 0.0984, 0.6485], ["Ba", 0.0071, 0.3494, 0.8704], ["Ba", 0.5122, 0.7121, 0.9341], ["O", 0.5525, 0.5368, 0.6451], ["O", 0.8486, 0.6221, 0.8313], ["Ba", 0.9815, 0.4256, 0.6882], ["O", 0.8622, 0.0208, 0.8462], ["O", 0.3418, 0.6177, 0.6233], ["Ba", 0.246, 0.2716, 0.935], ["O", 0.8025, 0.6322, 0.7334], ["O", 0.0812, 0.1818, 0.7051], ["O", 0.3311, 0.1625, 0.9668], ["O", 0.053, 0.1273, 0.7979], ["Ba", 0.3447, 0.7415, 0.68], ["Ga", 0.3775, 0.4159, 0.8764], ["Ba", 0.656, 0.7464, 0.8428], ["O", 0.7525, 0.8694, 0.7898], ["O", 0.2128, 0.4108, 0.6668], ["O", 0.6436, 0.2894, 0.7258], ["Ba", 0.372, 0.8907, 0.8117]]}, "structure_after_r2scan": {"lattice_angstrom": [[9.228, 5.328, 0.0], [-9.228, 5.328, 0.0], [0.0, 0.0, 50.545]], "sites_fractional": [["Si", 0.9981, 0.4982, 0.5449], ["Si", 0.1662, 0.835, 0.5419], ["Si", 0.9998, 0.0009, 0.5427], ["Si", 0.165, 0.3318, 0.5413], ["Si", 0.3336, 0.6664, 0.5349], ["Si", 0.3332, 0.164, 0.5415], ["Si", 0.5041, 0.5012, 0.5426], ["Si", 0.6652, 0.8328, 0.5436], ["Si", 0.4995, 0.0014, 0.5424], ["Si", 0.6658, 0.3326, 0.5425], ["Si", 0.8321, 0.6664, 0.5424], ["Si", 0.8336, 0.1661, 0.5428], ["C", 0.165, 0.6657, 0.5305], ["C", 0.3333, 0.9982, 0.5296], ["C", 0.1663, 0.166, 0.5294], ["C", 0.335, 0.4997, 0.5295], ["C", 0.4998, 0.8348, 0.5296], ["C", 0.5004, 0.3334, 0.5296], ["C", 0.6666, 0.6673, 0.5301], ["C", 0.8326, 0.9996, 0.5304], ["C", 0.6666, 0.166, 0.5298], ["C", 0.8334, 0.4998, 0.5306], ["C", 0.9994, 0.8332, 0.5296], ["C", 0.9995, 0.3338, 0.5303], ["Si", 0.1654, 0.6662, 0.4919], ["Si", 0.3334, 0.0001, 0.4923], ["Si", 0.1658, 0.1659, 0.4924], ["Si", 0.3339, 0.4994, 0.4916], ["Si", 0.5007, 0.8344, 0.4917], ["Si", 0.5007, 0.3337, 0.4925], ["Si", 0.6671, 0.6666, 0.4927], ["Si", 0.8335, 0.9998, 0.4929], ["Si", 0.6666, 0.1667, 0.4926], ["Si", 0.8331, 0.4994, 0.493], ["Si", 0.9997, 0.8337, 0.4925], ["Si", 0.999, 0.3328, 0.4928], ["C", 0.1667, 0.5, 0.48], ["C", 0.3333, 0.8333, 0.48], ["C", 0.1667, 1.0, 0.48], ["C", 0.3333, 0.3333, 0.48], ["C", 0.5, 0.6667, 0.48], ["C", 0.5, 0.1667, 0.48], ["C", 0.6667, 0.5, 0.48], ["C", 0.8333, 0.8333, 0.48], ["C", 0.6667, 1.0, 0.48], ["C", 0.8333, 0.3333, 0.48], ["C", 0.0, 0.6667, 0.48], ["C", 0.0, 0.1667, 0.48], ["Si", 0.1667, 0.5, 0.4425], ["Si", 0.3333, 0.8333, 0.4425], ["Si", 0.1667, 1.0, 0.4425], ["Si", 0.3333, 0.3333, 0.4425], ["Si", 0.5, 0.6667, 0.4425], ["Si", 0.5, 0.1667, 0.4425], ["Si", 0.6667, 0.5, 0.4425], ["Si", 0.8333, 0.8333, 0.4425], ["Si", 0.6667, 1.0, 0.4425], ["Si", 0.8333, 0.3333, 0.4425], ["Si", 0.0, 0.6667, 0.4425], ["Si", 0.0, 0.1667, 0.4425], ["C", 0.1667, 0.6667, 0.4301], ["C", 0.3333, 0.0, 0.4301], ["C", 0.1667, 0.1667, 0.4301], ["C", 0.3333, 0.5, 0.4301], ["C", 0.5, 0.8333, 0.4301], ["C", 0.5, 0.3333, 0.4301], ["C", 0.6667, 0.6667, 0.4301], ["C", 0.8333, 0.0, 0.4301], ["C", 0.6667, 0.1667, 0.4301], ["C", 0.8333, 0.5, 0.4301], ["C", 0.0, 0.8333, 0.4301], ["C", 0.0, 0.3333, 0.4301], ["Si", 0.1667, 0.6667, 0.3927], ["Si", 0.3333, 0.0, 0.3927], ["Si", 0.1667, 0.1667, 0.3927], ["Si", 0.3333, 0.5, 0.3927], ["Si", 0.5, 0.8333, 0.3927], ["Si", 0.5, 0.3333, 0.3927], ["Si", 0.6667, 0.6667, 0.3927], ["Si", 0.8333, 0.0, 0.3927], ["Si", 0.6667, 0.1667, 0.3927], ["Si", 0.8333, 0.5, 0.3927], ["Si", 0.0, 0.8333, 0.3927], ["Si", 0.0, 0.3333, 0.3927], ["C", 1.0, 0.5, 0.3804], ["C", 0.1667, 0.8333, 0.3804], ["C", 0.0, 0.0, 0.3804], ["C", 0.1667, 0.3333, 0.3804], ["C", 0.3333, 0.6667, 0.3804], ["C", 0.3333, 0.1667, 0.3804], ["C", 0.5, 0.5, 0.3804], ["C", 0.6667, 0.8333, 0.3804], ["C", 0.5, 1.0, 0.3804], ["C", 0.6667, 0.3333, 0.3804], ["C", 0.8333, 0.6667, 0.3804], ["C", 0.8333, 0.1667, 0.3804], ["Si", 1.0, 0.5, 0.3429], ["Si", 0.1667, 0.8333, 0.3429], ["Si", 0.0, 0.0, 0.3429], ["Si", 0.1667, 0.3333, 0.3429], ["Si", 0.3333, 0.6667, 0.3429], ["Si", 0.3333, 0.1667, 0.3429], ["Si", 0.5, 0.5, 0.3429], ["Si", 0.6667, 0.8333, 0.3429], ["Si", 0.5, 1.0, 0.3429], ["Si", 0.6667, 0.3333, 0.3429], ["Si", 0.8333, 0.6667, 0.3429], ["Si", 0.8333, 0.1667, 0.3429], ["C", 0.1667, 0.6667, 0.3304], ["C", 0.3333, 0.0, 0.3304], ["C", 0.1667, 0.1667, 0.3304], ["C", 0.3333, 0.5, 0.3304], ["C", 0.5, 0.8333, 0.3304], ["C", 0.5, 0.3333, 0.3304], ["C", 0.6667, 0.6667, 0.3304], ["C", 0.8333, 0.0, 0.3304], ["C", 0.6667, 0.1667, 0.3304], ["C", 0.8333, 0.5, 0.3304], ["C", 0.0, 0.8333, 0.3304], ["C", 0.0, 0.3333, 0.3304], ["H", 0.1667, 0.6667, 0.3093], ["H", 0.3333, 0.0, 0.3093], ["H", 0.1667, 0.1667, 0.3093], ["H", 0.3333, 0.5, 0.3093], ["H", 0.5, 0.8333, 0.3093], ["H", 0.5, 0.3333, 0.3093], ["H", 0.6667, 0.6667, 0.3093], ["H", 0.8333, 0.0, 0.3093], ["H", 0.6667, 0.1667, 0.3093], ["H", 0.8333, 0.5, 0.3093], ["H", 0.0, 0.8333, 0.3093], ["H", 0.0, 0.3333, 0.3093], ["Si", 0.9936, 0.4991, 0.9993], ["Si", 0.1665, 0.8329, 0.9994], ["Si", 0.0041, 0.0038, 0.9997], ["Si", 0.1615, 0.3315, 0.9994], ["Si", 0.3308, 0.6645, 0.9979], ["Si", 0.334, 0.1666, 0.9987], ["Si", 0.5, 0.4998, 0.9977], ["Si", 0.6685, 0.8358, 0.9988], ["Si", 0.5033, 0.9961, 0.9989], ["Si", 0.6651, 0.3319, 0.9986], ["Si", 0.8327, 0.6684, 0.9999], ["Si", 0.8327, 0.1659, 0.0107], ["C", 0.1645, 0.6651, 0.0114], ["C", 0.3354, 0.9992, 0.0113], ["C", 0.1679, 0.1681, 0.0122], ["C", 0.3315, 0.4984, 0.011], ["C", 0.4993, 0.8302, 0.0119], ["C", 0.5001, 0.3333, 0.0114], ["C", 0.6658, 0.6674, 0.0116], ["C", 0.8358, 0.9999, 0.0131], ["C", 0.665, 0.1658, 0.013], ["C", 0.8296, 0.5001, 0.0122], ["C", 0.0007, 0.8351, 0.0122], ["C", 0.9988, 0.3354, 0.0135], ["Si", 0.1664, 0.6668, 0.049], ["Si", 0.3334, 0.9993, 0.049], ["Si", 0.1677, 0.1671, 0.0493], ["Si", 0.3337, 0.4997, 0.0487], ["Si", 0.4988, 0.8315, 0.0491], ["Si", 0.5001, 0.334, 0.0489], ["Si", 0.6654, 0.6659, 0.049], ["Si", 0.8338, 0.9984, 0.0508], ["Si", 0.6648, 0.1666, 0.0507], ["Si", 0.8322, 0.5005, 0.0494], ["Si", 0.0007, 0.8337, 0.0495], ["Si", 0.0012, 0.3352, 0.0509], ["C", 0.1667, 0.5, 0.0622], ["C", 0.3333, 0.8333, 0.0622], ["C", 0.1667, 1.0, 0.0622], ["C", 0.3333, 0.3333, 0.0622], ["C", 0.5, 0.6667, 0.0622], ["C", 0.5, 0.1667, 0.0622], ["C", 0.6667, 0.5, 0.0622], ["C", 0.8333, 0.8333, 0.0622], ["C", 0.6667, 1.0, 0.0622], ["C", 0.8333, 0.3333, 0.0622], ["C", 0.0, 0.6667, 0.0622], ["C", 0.0, 0.1667, 0.0622], ["Si", 0.1667, 0.5, 0.0996], ["Si", 0.3333, 0.8333, 0.0996], ["Si", 0.1667, 1.0, 0.0996], ["Si", 0.3333, 0.3333, 0.0996], ["Si", 0.5, 0.6667, 0.0996], ["Si", 0.5, 0.1667, 0.0996], ["Si", 0.6667, 0.5, 0.0996], ["Si", 0.8333, 0.8333, 0.0996], ["Si", 0.6667, 1.0, 0.0996], ["Si", 0.8333, 0.3333, 0.0996], ["Si", 0.0, 0.6667, 0.0996], ["Si", 0.0, 0.1667, 0.0996], ["C", 0.1667, 0.6667, 0.1121], ["C", 0.3333, 0.0, 0.1121], ["C", 0.1667, 0.1667, 0.1121], ["C", 0.3333, 0.5, 0.1121], ["C", 0.5, 0.8333, 0.1121], ["C", 0.5, 0.3333, 0.1121], ["C", 0.6667, 0.6667, 0.1121], ["C", 0.8333, 0.0, 0.1121], ["C", 0.6667, 0.1667, 0.1121], ["C", 0.8333, 0.5, 0.1121], ["C", 0.0, 0.8333, 0.1121], ["C", 0.0, 0.3333, 0.1121], ["Si", 0.1667, 0.6667, 0.1495], ["Si", 0.3333, 0.0, 0.1495], ["Si", 0.1667, 0.1667, 0.1495], ["Si", 0.3333, 0.5, 0.1495], ["Si", 0.5, 0.8333, 0.1495], ["Si", 0.5, 0.3333, 0.1495], ["Si", 0.6667, 0.6667, 0.1495], ["Si", 0.8333, 0.0, 0.1495], ["Si", 0.6667, 0.1667, 0.1495], ["Si", 0.8333, 0.5, 0.1495], ["Si", 0.0, 0.8333, 0.1495], ["Si", 0.0, 0.3333, 0.1495], ["C", 1.0, 0.5, 0.1618], ["C", 0.1667, 0.8333, 0.1618], ["C", 0.0, 0.0, 0.1618], ["C", 0.1667, 0.3333, 0.1618], ["C", 0.3333, 0.6667, 0.1618], ["C", 0.3333, 0.1667, 0.1618], ["C", 0.5, 0.5, 0.1618], ["C", 0.6667, 0.8333, 0.1618], ["C", 0.5, 1.0, 0.1618], ["C", 0.6667, 0.3333, 0.1618], ["C", 0.8333, 0.6667, 0.1618], ["C", 0.8333, 0.1667, 0.1618], ["Si", 1.0, 0.5, 0.1993], ["Si", 0.1667, 0.8333, 0.1993], ["Si", 0.0, 0.0, 0.1993], ["Si", 0.1667, 0.3333, 0.1993], ["Si", 0.3333, 0.6667, 0.1993], ["Si", 0.3333, 0.1667, 0.1993], ["Si", 0.5, 0.5, 0.1993], ["Si", 0.6667, 0.8333, 0.1993], ["Si", 0.5, 1.0, 0.1993], ["Si", 0.6667, 0.3333, 0.1993], ["Si", 0.8333, 0.6667, 0.1993], ["Si", 0.8333, 0.1667, 0.1993], ["C", 0.1667, 0.6667, 0.2117], ["C", 0.3333, 0.0, 0.2117], ["C", 0.1667, 0.1667, 0.2117], ["C", 0.3333, 0.5, 0.2117], ["C", 0.5, 0.8333, 0.2117], ["C", 0.5, 0.3333, 0.2117], ["C", 0.6667, 0.6667, 0.2117], ["C", 0.8333, 0.0, 0.2117], ["C", 0.6667, 0.1667, 0.2117], ["C", 0.8333, 0.5, 0.2117], ["C", 0.0, 0.8333, 0.2117], ["C", 0.0, 0.3333, 0.2117], ["H", 0.1667, 0.6667, 0.2329], ["H", 0.3333, 0.0, 0.2329], ["H", 0.1667, 0.1667, 0.2329], ["H", 0.3333, 0.5, 0.2329], ["H", 0.5, 0.8333, 0.2329], ["H", 0.5, 0.3333, 0.2329], ["H", 0.6667, 0.6667, 0.2329], ["H", 0.8333, 0.0, 0.2329], ["H", 0.6667, 0.1667, 0.2329], ["H", 0.8333, 0.5, 0.2329], ["H", 0.0, 0.8333, 0.2329], ["H", 0.0, 0.3333, 0.2329], ["O", 0.4961, 0.4914, 0.5751], ["Ga", 0.3262, 0.6965, 0.8743], ["O", 0.8294, 0.1721, 0.5753], ["Ba", 0.3221, 0.8104, 0.6112], ["O", 0.3702, 0.8091, 0.9037], ["Ba", 0.7819, 0.4979, 0.6162], ["O", 0.1346, 0.6371, 0.8626], ["O", 0.2876, 0.2861, 0.6204], ["O", 0.2922, 0.5127, 0.8852], ["O", 0.475, 0.4371, 0.842], ["O", 0.5467, 0.9038, 0.643], ["O", 0.7018, 0.2101, 0.6251], ["Ga", 0.591, 0.516, 0.6818], ["O", 0.3611, 0.1386, 0.805], ["O", 0.3346, 0.1631, 0.5735], ["O", 0.4346, 0.9584, 0.7084], ["Ga", 0.6249, 0.071, 0.7176], ["Ba", 0.1113, 0.077, 0.6472], ["O", 0.7248, 0.1297, 0.6837], ["O", 0.8753, 0.0621, 0.6437], ["O", 0.528, 0.0035, 0.9673], ["Ga", 0.3597, 0.4512, 0.6407], ["O", 0.7623, 0.0721, 0.7952], ["O", 0.7284, 0.0035, 0.7366], ["O", 0.6662, 0.4025, 0.7749], ["Ga", 0.887, 0.6238, 0.7006], ["O", 0.1353, 0.6119, 0.8023], ["O", 0.5938, 0.6776, 0.6938], ["Ba", 0.2642, 0.346, 0.8123], ["O", 0.0104, 0.822, 0.9169], ["O", 0.1637, 0.9131, 0.765], ["O", 0.0731, 0.6542, 0.7044], ["O", 0.6648, 0.3226, 0.5751], ["Ga", 0.1735, 0.994, 0.7983], ["Ba", 0.8168, 0.9294, 0.6937], ["Ga", 0.0015, 0.836, 0.5885], ["O", 0.1569, 0.8338, 0.9664], ["O", 0.326, 0.6645, 0.9657], ["Ga", 0.3371, 0.322, 0.5865], ["O", 0.2449, 0.4879, 0.7159], ["Ba", 0.041, 0.3587, 0.6117], ["Ga", 0.9972, 0.8457, 0.9519], ["O", 0.1207, 0.8544, 0.8246], ["O", 0.6931, 0.8607, 0.9676], ["O", 0.2398, 0.9102, 0.6562], ["Ga", 0.8642, 0.9874, 0.8105], ["Ga", 0.0537, 0.6497, 0.8314], ["O", 0.9085, 0.3512, 0.9105], ["Ba", 0.5173, 0.5831, 0.7444], ["Ga", 0.7655, 0.3994, 0.7451], ["Ba", 0.6257, 0.3267, 0.8232], ["O", 0.9696, 0.8048, 0.6238], ["O", 0.6671, 0.3132, 0.9669], ["Ga", 0.2543, 0.3371, 0.7004], ["Ga", 0.6656, 0.921, 0.7709], ["O", 0.4379, 0.3538, 0.6999], ["O", 0.5033, 0.5018, 0.9654], ["Ba", 0.0194, 0.2132, 0.7536], ["O", 0.9341, 0.3965, 0.7429], ["O", 0.2176, 0.2249, 0.8755], ["O", 0.8447, 0.6804, 0.9672], ["O", 0.1818, 0.3385, 0.5733], ["Ba", 0.5113, 0.1846, 0.6717], ["O", 0.1274, 0.32, 0.968], ["O", 0.6437, 0.8297, 0.5746], ["O", 0.4739, 0.7896, 0.7683], ["O", 0.0314, 0.5782, 0.6439], ["O", 0.8365, 0.6758, 0.5749], ["Ba", 0.1871, 0.6283, 0.752], ["O", 0.1598, 0.8332, 0.5743], ["Ba", 0.6586, 0.7633, 0.6184], ["Ga", 0.6655, 0.1623, 0.5895], ["O", 0.3013, 0.3588, 0.7628], ["Ba", 0.4109, 0.201, 0.7551], ["Ba", 0.1238, 0.6163, 0.9305], ["O", 0.5326, 0.4748, 0.8999], ["Ba", 0.0799, 0.9519, 0.8711], ["O", 0.0029, 0.0035, 0.9671], ["Ba", 0.893, 0.6838, 0.7827], ["Ba", 0.1812, 0.928, 0.7133], ["Ba", 0.3781, 0.0107, 0.9349], ["Ba", 0.7321, 0.489, 0.9316], ["O", 0.4605, 0.7601, 0.8477], ["O", 0.9743, 0.4777, 0.9678], ["O", 0.7452, 0.4782, 0.6796], ["Ba", 0.8443, 0.2053, 0.9514], ["O", 0.0019, 0.9947, 0.5751], ["Ga", 0.0542, 0.7541, 0.6529], ["O", 0.9482, 0.7912, 0.6795], ["O", 0.0052, 0.5047, 0.5766], ["O", 0.5042, 0.0055, 0.5751], ["Ga", 0.7128, 0.0722, 0.6475], ["Ba", 0.0225, 0.3426, 0.872], ["Ba", 0.5255, 0.7172, 0.9347], ["O", 0.548, 0.4898, 0.6458], ["O", 0.856, 0.5674, 0.8305], ["Ba", 0.9834, 0.3928, 0.6878], ["O", 0.8679, 0.9569, 0.8453], ["O", 0.3531, 0.6023, 0.6265], ["Ba", 0.2909, 0.3176, 0.9364], ["O", 0.7986, 0.5889, 0.733], ["O", 0.1107, 0.1453, 0.707], ["O", 0.3302, 0.1636, 0.9667], ["O", 0.0557, 0.0805, 0.7979], ["Ba", 0.3592, 0.7201, 0.6792], ["Ga", 0.3846, 0.4039, 0.8756], ["Ba", 0.6566, 0.7003, 0.8541], ["O", 0.758, 0.8243, 0.7862], ["O", 0.212, 0.3669, 0.6656], ["O", 0.6308, 0.2414, 0.7256], ["Ba", 0.3841, 0.8562, 0.8113]]}, "definitions": "The barrier for holes is the channel's valence edge less the insulator's, and that for electrons is the insulator's conduction edge less the channel's. By our own rule, the glass's valence edge passes over one filled level for every 20 anions, which in oxides usually puts it 0.2 to 0.7 eV under the highest, and with nitrogen can put it further. Its conduction edge passes over up to as many empty levels that are spread over fewer than ten atoms.", "run_times": ["r²SCAN and HSE06 on the channel's crystal (8 atoms): 8 s on 16 vCPUs (Intel Xeon).", "melt, quench and vibrations of the glass with PET-MAD, 6 runs (99 atoms): 1,330 to 1,946 s each on 4 vCPUs (AMD EPYC).", "r²SCAN relaxation of the glass in the DFT code, 6 runs (99 atoms): 360 to 731 s each on 16 vCPUs (Intel Xeon).", "levels of the glass in the DFT code, once with HSE06 and twice with dielectric-dependent PBE0, 6 runs (99 atoms): 467 to 1,939 s each on 16 vCPUs (Intel Xeon).", "melt and quench of the insulator on the channel with PET-MAD, 10 runs (279 atoms): 958 to 2,612 s each on 16 vCPUs (AMD EPYC).", "r²SCAN relaxation of the stack in the DFT code, 10 runs (375 atoms): 363 to 871 s each on 16 vCPUs (Intel Xeon)."]}